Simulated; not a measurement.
{"series": "XPS shifts: oxygen vacancies in amorphous In–Ga–Zn oxides with In:Ga = 1:3", "what_changes": "Zn's share of the cations, and the rate of cooling where the members' names differ in it", "about": "These values are gathered from the members' own records, and the series may have further members that aren't given here. A pair of members is compared in the methods that have both. The methods disagree on it if two put it in opposite orders, each by more than any stated margin, and it's otherwise too close to tell if one is within that margin. Signs are counted likewise. A percentage is null where the mean size is within the margin. Agreement between methods doesn't show that they're right.", "quantities": [{"quantity": "the mean over a film of the Ga 2p shift of a metal with a share of the trapped electrons at charge 0, with the hole, in eV", "methods_and_checks": ["Plane-wave PAW DFT in VASP 6.6.1, with the potentials In_d, Ga_d_GW, Zn, O and H, at 450 eV, in a periodic amorphous cell of about 72 metal atoms, made self-consistent at the one k-point (¼, ¼, ¼). Each run begins with a rough one in PBEsol, which in a charged cell gives a BRMIX warning, as it starts from neutral atoms. Every run is a single point at a structure that r²SCAN relaxed in our DFT code, in a cell that a learned potential had quenched. A defect's structure is a minimum from a search about one site. It needn't be the lowest there, nor its charge the stable one. The cell has one defect for about 100 O, and a uniform background cancels any charge. Its O are matched to the perfect film's by the least movement, which also names any vacant site, and a distance from the defect is from the nearest of that site and its H. r²SCAN and LAK are meta-GGAs, and HSE06 is a screened hybrid. A shift is a core electron's binding energy, as XPS sees it, less its element's mean in the perfect cell. An initial-state shift has no hole, and is that of the depth of r²SCAN's 1s level, for the metals too. A shift with the hole comes from the cost in total energy of taking an electron from one atom's O 1s, In 3d, Ga 2p or Zn 2p shell and out of the cell, while the valence electrons relax, without spin, and the atoms and the other core electrons are held. That cost less the 1s level's depth is set against its mean over eight O, or two atoms of that metal, drawn at random from the perfect cell, and the difference is added to the initial-state shift. A defect's cell is aligned with the perfect one on the levels of the half of the atoms that lie furthest from the defect. The atoms described are any hydroxyl's O, the nearest metal to any H on metal and, where electrons are trapped, the nearby metal or pair of metals whose spheres gain most s electrons in r²SCAN. Beside an H, those must also match the metals that hold the electrons in our DFT code. If that leaves no O or no metal, the most changed one is added, which is that within 4 Å whose 1s level the defect moves most, up or down. In, Ga and Zn count as bonded to O within 2.65, 2.35 and 2.5 Å, and to H within 2.45, 2.2 and 2.25, and H to O within 1.3. An initial-state shift can have the wrong sign beside a defect: in our first 450 or so defects, r²SCAN's hole added 0.4 to 1.0 eV at a hydroxyl, and took 0.3 to 1.0 eV from a metal with trapped electrons, 0.2 ± 0.1 from a hydride's metal and 0.1 ± 0.2 from an O beside a vacancy. Beside a charged defect that was alone, with no free carriers, the shifts would be roughly 0.2 eV higher for each positive charge and lower for each negative one, which can be 100% of them, and that isn't added. The few drawn atoms leave the zero of the shifts with a hole unsure by about 0.04 eV, or 8% of a shift of 0.5 eV. In five defects' cells, a cutoff of 600 eV or four k-points moved r²SCAN's shifts by at most 0.01 eV, or 2% of their mean size. Between gases, such shifts were within about 5% of those of PySCF with all electrons, though each metal had only two or three gases. No larger cell was tried, and no second code has repeated a film. Against hydroxyls' measured O 1s shifts in eight crystalline hydroxides and oxyhydroxides, r²SCAN's were 14% (0.16 eV) off on average, mostly too small, which passes our bar of 25%. LAK's and HSE06's were 12% off. In amorphous InGaZnO₄, ZnGa₂O₄ and ZnAl₂O₄, seven separations of O 1s from a metal's line, less the same in that metal's own oxide, were 92% (0.23 eV) off in r²SCAN, which misses that bar, though the sources themselves scatter by 0.1 to 0.3 eV. The shifts of metal–metal bonds in GaSe and InSe had the right sign and were 33% too small, but are too few for a test. No shift at a vacancy or a hydride was checked. Sites with no such form, which can be most of them, give no value. Two sites that lead to one form count once, and a quantity is over those that have it in all its methods. The methods share their atoms, so they can agree on a difference that is only the sample's scatter."], "members": [{"member": "In:Ga:Zn = 1:3:2, cooled at 10 K/ps", "note": "Over 35 values, with a standard error of about 0.04. In 1, the form lies over another that a wider search found at its site. In 1, the form leaves a lasting rearrangement of the film.", "r²SCAN": -0.32, "LAK": -0.33, "HSE06": -0.34}, {"member": "In:Ga:Zn = 1:3:6, cooled at 10 K/ps", "note": "Over 29 values, with a standard error of about 0.06. In 4, the form leaves a lasting rearrangement of the film. In 2, the form lies over another that a wider search found at its site.", "r²SCAN": -0.37, "LAK": -0.39, "HSE06": -0.4}], "agreement": {"margin": 0.08, "all methods": {"on_each_member's_sign": {"agree": 2, "disagree": 0}, "on_each_pair's_order": {"agree": 0, "disagree": 0, "too_close_to_tell": 1}}, "LAK against r²SCAN": {"on_each_member's_sign": {"agree": 2, "disagree": 0}, "on_each_pair's_order": {"agree": 0, "disagree": 0, "too_close_to_tell": 1}, "mean_difference": -0.015, "mean_absolute_difference_as_percent_of_the_mean_size": 4.3, "mean_absolute_difference_in_changes_between_members_as_percent_of_their_mean_size": null}, "HSE06 against r²SCAN": {"on_each_member's_sign": {"agree": 2, "disagree": 0}, "on_each_pair's_order": {"agree": 0, "disagree": 0, "too_close_to_tell": 1}, "mean_difference": -0.025, "mean_absolute_difference_as_percent_of_the_mean_size": 7.2, "mean_absolute_difference_in_changes_between_members_as_percent_of_their_mean_size": null}}}, {"quantity": "the mean over a film of the Ga 2p shift of the most changed metal within 4 Å at charge +2, with the hole, in eV", "methods_and_checks": ["Plane-wave PAW DFT in VASP 6.6.1, with the potentials In_d, Ga_d_GW, Zn, O and H, at 450 eV, in a periodic amorphous cell of about 72 metal atoms, made self-consistent at the one k-point (¼, ¼, ¼). Each run begins with a rough one in PBEsol, which in a charged cell gives a BRMIX warning, as it starts from neutral atoms. Every run is a single point at a structure that r²SCAN relaxed in our DFT code, in a cell that a learned potential had quenched. A defect's structure is a minimum from a search about one site. It needn't be the lowest there, nor its charge the stable one. The cell has one defect for about 100 O, and a uniform background cancels any charge. Its O are matched to the perfect film's by the least movement, which also names any vacant site, and a distance from the defect is from the nearest of that site and its H. r²SCAN and LAK are meta-GGAs, and HSE06 is a screened hybrid. A shift is a core electron's binding energy, as XPS sees it, less its element's mean in the perfect cell. An initial-state shift has no hole, and is that of the depth of r²SCAN's 1s level, for the metals too. A shift with the hole comes from the cost in total energy of taking an electron from one atom's O 1s, In 3d, Ga 2p or Zn 2p shell and out of the cell, while the valence electrons relax, without spin, and the atoms and the other core electrons are held. That cost less the 1s level's depth is set against its mean over eight O, or two atoms of that metal, drawn at random from the perfect cell, and the difference is added to the initial-state shift. A defect's cell is aligned with the perfect one on the levels of the half of the atoms that lie furthest from the defect. The atoms described are any hydroxyl's O, the nearest metal to any H on metal and, where electrons are trapped, the nearby metal or pair of metals whose spheres gain most s electrons in r²SCAN. Beside an H, those must also match the metals that hold the electrons in our DFT code. If that leaves no O or no metal, the most changed one is added, which is that within 4 Å whose 1s level the defect moves most, up or down. In, Ga and Zn count as bonded to O within 2.65, 2.35 and 2.5 Å, and to H within 2.45, 2.2 and 2.25, and H to O within 1.3. An initial-state shift can have the wrong sign beside a defect: in our first 450 or so defects, r²SCAN's hole added 0.4 to 1.0 eV at a hydroxyl, and took 0.3 to 1.0 eV from a metal with trapped electrons, 0.2 ± 0.1 from a hydride's metal and 0.1 ± 0.2 from an O beside a vacancy. Beside a charged defect that was alone, with no free carriers, the shifts would be roughly 0.2 eV higher for each positive charge and lower for each negative one, which can be 100% of them, and that isn't added. The few drawn atoms leave the zero of the shifts with a hole unsure by about 0.04 eV, or 8% of a shift of 0.5 eV. In five defects' cells, a cutoff of 600 eV or four k-points moved r²SCAN's shifts by at most 0.01 eV, or 2% of their mean size. Between gases, such shifts were within about 5% of those of PySCF with all electrons, though each metal had only two or three gases. No larger cell was tried, and no second code has repeated a film. Against hydroxyls' measured O 1s shifts in eight crystalline hydroxides and oxyhydroxides, r²SCAN's were 14% (0.16 eV) off on average, mostly too small, which passes our bar of 25%. LAK's and HSE06's were 12% off. In amorphous InGaZnO₄, ZnGa₂O₄ and ZnAl₂O₄, seven separations of O 1s from a metal's line, less the same in that metal's own oxide, were 92% (0.23 eV) off in r²SCAN, which misses that bar, though the sources themselves scatter by 0.1 to 0.3 eV. The shifts of metal–metal bonds in GaSe and InSe had the right sign and were 33% too small, but are too few for a test. No shift at a vacancy or a hydride was checked. Sites with no such form, which can be most of them, give no value. Two sites that lead to one form count once, and a quantity is over those that have it in all its methods. The methods share their atoms, so they can agree on a difference that is only the sample's scatter."], "members": [{"member": "In:Ga:Zn = 1:3:2, cooled at 10 K/ps", "note": "Over 14 values, with a standard error of about 0.06. In 5, the form leaves a lasting rearrangement of the film. In 2, the form lies over another that a wider search found at its site.", "r²SCAN": 0.56, "LAK": 0.57, "HSE06": 0.61}, {"member": "In:Ga:Zn = 1:3:6, cooled at 10 K/ps", "note": "Over 7 values, with a standard error of about 0.16. In 3, the form lies over another that a wider search found at its site. In 4, the form leaves a lasting rearrangement of the film.", "r²SCAN": 0.42, "LAK": 0.42, "HSE06": 0.48}], "agreement": {"margin": 0.22, "all methods": {"on_each_member's_sign": {"agree": 2, "disagree": 0}, "on_each_pair's_order": {"agree": 0, "disagree": 0, "too_close_to_tell": 1}}, "LAK against r²SCAN": {"on_each_member's_sign": {"agree": 2, "disagree": 0}, "on_each_pair's_order": {"agree": 0, "disagree": 0, "too_close_to_tell": 1}, "mean_difference": 0.005, "mean_absolute_difference_as_percent_of_the_mean_size": 1.0, "mean_absolute_difference_in_changes_between_members_as_percent_of_their_mean_size": null}, "HSE06 against r²SCAN": {"on_each_member's_sign": {"agree": 2, "disagree": 0}, "on_each_pair's_order": {"agree": 0, "disagree": 0, "too_close_to_tell": 1}, "mean_difference": 0.055, "mean_absolute_difference_as_percent_of_the_mean_size": 11.2, "mean_absolute_difference_in_changes_between_members_as_percent_of_their_mean_size": null}}}, {"quantity": "the mean over a film of the In 3d shift of a metal with a share of the trapped electrons at charge 0, with the hole, in eV", "methods_and_checks": ["Plane-wave PAW DFT in VASP 6.6.1, with the potentials In_d, Ga_d_GW, Zn, O and H, at 450 eV, in a periodic amorphous cell of about 72 metal atoms, made self-consistent at the one k-point (¼, ¼, ¼). Each run begins with a rough one in PBEsol, which in a charged cell gives a BRMIX warning, as it starts from neutral atoms. Every run is a single point at a structure that r²SCAN relaxed in our DFT code, in a cell that a learned potential had quenched. A defect's structure is a minimum from a search about one site. It needn't be the lowest there, nor its charge the stable one. The cell has one defect for about 100 O, and a uniform background cancels any charge. Its O are matched to the perfect film's by the least movement, which also names any vacant site, and a distance from the defect is from the nearest of that site and its H. r²SCAN and LAK are meta-GGAs, and HSE06 is a screened hybrid. A shift is a core electron's binding energy, as XPS sees it, less its element's mean in the perfect cell. An initial-state shift has no hole, and is that of the depth of r²SCAN's 1s level, for the metals too. A shift with the hole comes from the cost in total energy of taking an electron from one atom's O 1s, In 3d, Ga 2p or Zn 2p shell and out of the cell, while the valence electrons relax, without spin, and the atoms and the other core electrons are held. That cost less the 1s level's depth is set against its mean over eight O, or two atoms of that metal, drawn at random from the perfect cell, and the difference is added to the initial-state shift. A defect's cell is aligned with the perfect one on the levels of the half of the atoms that lie furthest from the defect. The atoms described are any hydroxyl's O, the nearest metal to any H on metal and, where electrons are trapped, the nearby metal or pair of metals whose spheres gain most s electrons in r²SCAN. Beside an H, those must also match the metals that hold the electrons in our DFT code. If that leaves no O or no metal, the most changed one is added, which is that within 4 Å whose 1s level the defect moves most, up or down. In, Ga and Zn count as bonded to O within 2.65, 2.35 and 2.5 Å, and to H within 2.45, 2.2 and 2.25, and H to O within 1.3. An initial-state shift can have the wrong sign beside a defect: in our first 450 or so defects, r²SCAN's hole added 0.4 to 1.0 eV at a hydroxyl, and took 0.3 to 1.0 eV from a metal with trapped electrons, 0.2 ± 0.1 from a hydride's metal and 0.1 ± 0.2 from an O beside a vacancy. Beside a charged defect that was alone, with no free carriers, the shifts would be roughly 0.2 eV higher for each positive charge and lower for each negative one, which can be 100% of them, and that isn't added. The few drawn atoms leave the zero of the shifts with a hole unsure by about 0.04 eV, or 8% of a shift of 0.5 eV. In five defects' cells, a cutoff of 600 eV or four k-points moved r²SCAN's shifts by at most 0.01 eV, or 2% of their mean size. Between gases, such shifts were within about 5% of those of PySCF with all electrons, though each metal had only two or three gases. No larger cell was tried, and no second code has repeated a film. Against hydroxyls' measured O 1s shifts in eight crystalline hydroxides and oxyhydroxides, r²SCAN's were 14% (0.16 eV) off on average, mostly too small, which passes our bar of 25%. LAK's and HSE06's were 12% off. In amorphous InGaZnO₄, ZnGa₂O₄ and ZnAl₂O₄, seven separations of O 1s from a metal's line, less the same in that metal's own oxide, were 92% (0.23 eV) off in r²SCAN, which misses that bar, though the sources themselves scatter by 0.1 to 0.3 eV. The shifts of metal–metal bonds in GaSe and InSe had the right sign and were 33% too small, but are too few for a test. No shift at a vacancy or a hydride was checked. Sites with no such form, which can be most of them, give no value. Two sites that lead to one form count once, and a quantity is over those that have it in all its methods. The methods share their atoms, so they can agree on a difference that is only the sample's scatter."], "members": [{"member": "In:Ga:Zn = 1:3:2, cooled at 10 K/ps", "note": "Over 15 values, with a standard error of about 0.06. In 1, the form lies over another that a wider search found at its site. In 1, the form leaves a lasting rearrangement of the film.", "r²SCAN": -0.35, "LAK": -0.34, "HSE06": -0.39}, {"member": "In:Ga:Zn = 1:3:6, cooled at 10 K/ps", "note": "Over 5 values, with a standard error of about 0.17. In 2, the form is shallow in r²SCAN, and may ionise in a larger cell.", "r²SCAN": -0.3, "LAK": -0.29, "HSE06": -0.38}], "agreement": {"margin": 0.23, "all methods": {"on_each_member's_sign": {"agree": 2, "disagree": 0}, "on_each_pair's_order": {"agree": 0, "disagree": 0, "too_close_to_tell": 1}}, "LAK against r²SCAN": {"on_each_member's_sign": {"agree": 2, "disagree": 0}, "on_each_pair's_order": {"agree": 0, "disagree": 0, "too_close_to_tell": 1}, "mean_difference": 0.01, "mean_absolute_difference_as_percent_of_the_mean_size": 3.1, "mean_absolute_difference_in_changes_between_members_as_percent_of_their_mean_size": null}, "HSE06 against r²SCAN": {"on_each_member's_sign": {"agree": 2, "disagree": 0}, "on_each_pair's_order": {"agree": 0, "disagree": 0, "too_close_to_tell": 1}, "mean_difference": -0.06, "mean_absolute_difference_as_percent_of_the_mean_size": 18.5, "mean_absolute_difference_in_changes_between_members_as_percent_of_their_mean_size": null}}}, {"quantity": "the mean over a film of the In 3d shift of the most changed metal within 4 Å at charge +2, with the hole, in eV", "methods_and_checks": ["Plane-wave PAW DFT in VASP 6.6.1, with the potentials In_d, Ga_d_GW, Zn, O and H, at 450 eV, in a periodic amorphous cell of about 72 metal atoms, made self-consistent at the one k-point (¼, ¼, ¼). Each run begins with a rough one in PBEsol, which in a charged cell gives a BRMIX warning, as it starts from neutral atoms. Every run is a single point at a structure that r²SCAN relaxed in our DFT code, in a cell that a learned potential had quenched. A defect's structure is a minimum from a search about one site. It needn't be the lowest there, nor its charge the stable one. The cell has one defect for about 100 O, and a uniform background cancels any charge. Its O are matched to the perfect film's by the least movement, which also names any vacant site, and a distance from the defect is from the nearest of that site and its H. r²SCAN and LAK are meta-GGAs, and HSE06 is a screened hybrid. A shift is a core electron's binding energy, as XPS sees it, less its element's mean in the perfect cell. An initial-state shift has no hole, and is that of the depth of r²SCAN's 1s level, for the metals too. A shift with the hole comes from the cost in total energy of taking an electron from one atom's O 1s, In 3d, Ga 2p or Zn 2p shell and out of the cell, while the valence electrons relax, without spin, and the atoms and the other core electrons are held. That cost less the 1s level's depth is set against its mean over eight O, or two atoms of that metal, drawn at random from the perfect cell, and the difference is added to the initial-state shift. A defect's cell is aligned with the perfect one on the levels of the half of the atoms that lie furthest from the defect. The atoms described are any hydroxyl's O, the nearest metal to any H on metal and, where electrons are trapped, the nearby metal or pair of metals whose spheres gain most s electrons in r²SCAN. Beside an H, those must also match the metals that hold the electrons in our DFT code. If that leaves no O or no metal, the most changed one is added, which is that within 4 Å whose 1s level the defect moves most, up or down. In, Ga and Zn count as bonded to O within 2.65, 2.35 and 2.5 Å, and to H within 2.45, 2.2 and 2.25, and H to O within 1.3. An initial-state shift can have the wrong sign beside a defect: in our first 450 or so defects, r²SCAN's hole added 0.4 to 1.0 eV at a hydroxyl, and took 0.3 to 1.0 eV from a metal with trapped electrons, 0.2 ± 0.1 from a hydride's metal and 0.1 ± 0.2 from an O beside a vacancy. Beside a charged defect that was alone, with no free carriers, the shifts would be roughly 0.2 eV higher for each positive charge and lower for each negative one, which can be 100% of them, and that isn't added. The few drawn atoms leave the zero of the shifts with a hole unsure by about 0.04 eV, or 8% of a shift of 0.5 eV. In five defects' cells, a cutoff of 600 eV or four k-points moved r²SCAN's shifts by at most 0.01 eV, or 2% of their mean size. Between gases, such shifts were within about 5% of those of PySCF with all electrons, though each metal had only two or three gases. No larger cell was tried, and no second code has repeated a film. Against hydroxyls' measured O 1s shifts in eight crystalline hydroxides and oxyhydroxides, r²SCAN's were 14% (0.16 eV) off on average, mostly too small, which passes our bar of 25%. LAK's and HSE06's were 12% off. In amorphous InGaZnO₄, ZnGa₂O₄ and ZnAl₂O₄, seven separations of O 1s from a metal's line, less the same in that metal's own oxide, were 92% (0.23 eV) off in r²SCAN, which misses that bar, though the sources themselves scatter by 0.1 to 0.3 eV. The shifts of metal–metal bonds in GaSe and InSe had the right sign and were 33% too small, but are too few for a test. No shift at a vacancy or a hydride was checked. Sites with no such form, which can be most of them, give no value. Two sites that lead to one form count once, and a quantity is over those that have it in all its methods. The methods share their atoms, so they can agree on a difference that is only the sample's scatter."], "members": [{"member": "In:Ga:Zn = 1:3:2, cooled at 10 K/ps", "note": "Over 6 values, with a standard error of about 0.19. In 1, the form lies over another that a wider search found at its site. In 1, the form leaves a lasting rearrangement of the film.", "r²SCAN": 0.31, "LAK": 0.33, "HSE06": 0.35}, {"member": "In:Ga:Zn = 1:3:6, cooled at 10 K/ps", "note": "Over 6 values, with a standard error of about 0.11. In 4, the form leaves a lasting rearrangement of the film.", "r²SCAN": 0.47, "LAK": 0.48, "HSE06": 0.53}], "agreement": {"margin": 0.26, "all methods": {"on_each_member's_sign": {"agree": 2, "disagree": 0}, "on_each_pair's_order": {"agree": 0, "disagree": 0, "too_close_to_tell": 1}}, "LAK against r²SCAN": {"on_each_member's_sign": {"agree": 2, "disagree": 0}, "on_each_pair's_order": {"agree": 0, "disagree": 0, "too_close_to_tell": 1}, "mean_difference": 0.015, "mean_absolute_difference_as_percent_of_the_mean_size": 3.8, "mean_absolute_difference_in_changes_between_members_as_percent_of_their_mean_size": null}, "HSE06 against r²SCAN": {"on_each_member's_sign": {"agree": 2, "disagree": 0}, "on_each_pair's_order": {"agree": 0, "disagree": 0, "too_close_to_tell": 1}, "mean_difference": 0.05, "mean_absolute_difference_as_percent_of_the_mean_size": 12.8, "mean_absolute_difference_in_changes_between_members_as_percent_of_their_mean_size": null}}}, {"quantity": "the mean over a film of the O 1s shift of the most changed O within 4 Å at charge +2, with the hole, in eV", "methods_and_checks": ["Plane-wave PAW DFT in VASP 6.6.1, with the potentials In_d, Ga_d_GW, Zn, O and H, at 450 eV, in a periodic amorphous cell of about 72 metal atoms, made self-consistent at the one k-point (¼, ¼, ¼). Each run begins with a rough one in PBEsol, which in a charged cell gives a BRMIX warning, as it starts from neutral atoms. Every run is a single point at a structure that r²SCAN relaxed in our DFT code, in a cell that a learned potential had quenched. A defect's structure is a minimum from a search about one site. It needn't be the lowest there, nor its charge the stable one. The cell has one defect for about 100 O, and a uniform background cancels any charge. Its O are matched to the perfect film's by the least movement, which also names any vacant site, and a distance from the defect is from the nearest of that site and its H. r²SCAN and LAK are meta-GGAs, and HSE06 is a screened hybrid. A shift is a core electron's binding energy, as XPS sees it, less its element's mean in the perfect cell. An initial-state shift has no hole, and is that of the depth of r²SCAN's 1s level, for the metals too. A shift with the hole comes from the cost in total energy of taking an electron from one atom's O 1s, In 3d, Ga 2p or Zn 2p shell and out of the cell, while the valence electrons relax, without spin, and the atoms and the other core electrons are held. That cost less the 1s level's depth is set against its mean over eight O, or two atoms of that metal, drawn at random from the perfect cell, and the difference is added to the initial-state shift. A defect's cell is aligned with the perfect one on the levels of the half of the atoms that lie furthest from the defect. The atoms described are any hydroxyl's O, the nearest metal to any H on metal and, where electrons are trapped, the nearby metal or pair of metals whose spheres gain most s electrons in r²SCAN. Beside an H, those must also match the metals that hold the electrons in our DFT code. If that leaves no O or no metal, the most changed one is added, which is that within 4 Å whose 1s level the defect moves most, up or down. In, Ga and Zn count as bonded to O within 2.65, 2.35 and 2.5 Å, and to H within 2.45, 2.2 and 2.25, and H to O within 1.3. An initial-state shift can have the wrong sign beside a defect: in our first 450 or so defects, r²SCAN's hole added 0.4 to 1.0 eV at a hydroxyl, and took 0.3 to 1.0 eV from a metal with trapped electrons, 0.2 ± 0.1 from a hydride's metal and 0.1 ± 0.2 from an O beside a vacancy. Beside a charged defect that was alone, with no free carriers, the shifts would be roughly 0.2 eV higher for each positive charge and lower for each negative one, which can be 100% of them, and that isn't added. The few drawn atoms leave the zero of the shifts with a hole unsure by about 0.04 eV, or 8% of a shift of 0.5 eV. In five defects' cells, a cutoff of 600 eV or four k-points moved r²SCAN's shifts by at most 0.01 eV, or 2% of their mean size. Between gases, such shifts were within about 5% of those of PySCF with all electrons, though each metal had only two or three gases. No larger cell was tried, and no second code has repeated a film. Against hydroxyls' measured O 1s shifts in eight crystalline hydroxides and oxyhydroxides, r²SCAN's were 14% (0.16 eV) off on average, mostly too small, which passes our bar of 25%. LAK's and HSE06's were 12% off. In amorphous InGaZnO₄, ZnGa₂O₄ and ZnAl₂O₄, seven separations of O 1s from a metal's line, less the same in that metal's own oxide, were 92% (0.23 eV) off in r²SCAN, which misses that bar, though the sources themselves scatter by 0.1 to 0.3 eV. The shifts of metal–metal bonds in GaSe and InSe had the right sign and were 33% too small, but are too few for a test. No shift at a vacancy or a hydride was checked. Sites with no such form, which can be most of them, give no value. Two sites that lead to one form count once, and a quantity is over those that have it in all its methods. The methods share their atoms, so they can agree on a difference that is only the sample's scatter."], "members": [{"member": "In:Ga:Zn = 1:3:2, cooled at 10 K/ps", "note": "Over 33 values, with a standard error of about 0.08. In 11, the form leaves a lasting rearrangement of the film. In 5, the form lies over another that a wider search found at its site.", "r²SCAN": 0.34, "LAK": 0.36, "HSE06": 0.37}, {"member": "In:Ga:Zn = 1:3:6, cooled at 10 K/ps", "note": "Over 37 values, with a standard error of about 0.09. In 10, the form lies over another that a wider search found at its site. In 20, the form leaves a lasting rearrangement of the film. In 1, the form relaxes to another structure in HSE06.", "r²SCAN": 0.35, "LAK": 0.36, "HSE06": 0.37}], "agreement": {"margin": 0.13, "all methods": {"on_each_member's_sign": {"agree": 2, "disagree": 0}, "on_each_pair's_order": {"agree": 0, "disagree": 0, "too_close_to_tell": 1}}, "LAK against r²SCAN": {"on_each_member's_sign": {"agree": 2, "disagree": 0}, "on_each_pair's_order": {"agree": 0, "disagree": 0, "too_close_to_tell": 1}, "mean_difference": 0.015, "mean_absolute_difference_as_percent_of_the_mean_size": 4.3, "mean_absolute_difference_in_changes_between_members_as_percent_of_their_mean_size": null}, "HSE06 against r²SCAN": {"on_each_member's_sign": {"agree": 2, "disagree": 0}, "on_each_pair's_order": {"agree": 0, "disagree": 0, "too_close_to_tell": 1}, "mean_difference": 0.025, "mean_absolute_difference_as_percent_of_the_mean_size": 7.2, "mean_absolute_difference_in_changes_between_members_as_percent_of_their_mean_size": null}}}, {"quantity": "the mean over a film of the O 1s shift of the most changed O within 4 Å at charge 0, with the hole, in eV", "methods_and_checks": ["Plane-wave PAW DFT in VASP 6.6.1, with the potentials In_d, Ga_d_GW, Zn, O and H, at 450 eV, in a periodic amorphous cell of about 72 metal atoms, made self-consistent at the one k-point (¼, ¼, ¼). Each run begins with a rough one in PBEsol, which in a charged cell gives a BRMIX warning, as it starts from neutral atoms. Every run is a single point at a structure that r²SCAN relaxed in our DFT code, in a cell that a learned potential had quenched. A defect's structure is a minimum from a search about one site. It needn't be the lowest there, nor its charge the stable one. The cell has one defect for about 100 O, and a uniform background cancels any charge. Its O are matched to the perfect film's by the least movement, which also names any vacant site, and a distance from the defect is from the nearest of that site and its H. r²SCAN and LAK are meta-GGAs, and HSE06 is a screened hybrid. A shift is a core electron's binding energy, as XPS sees it, less its element's mean in the perfect cell. An initial-state shift has no hole, and is that of the depth of r²SCAN's 1s level, for the metals too. A shift with the hole comes from the cost in total energy of taking an electron from one atom's O 1s, In 3d, Ga 2p or Zn 2p shell and out of the cell, while the valence electrons relax, without spin, and the atoms and the other core electrons are held. That cost less the 1s level's depth is set against its mean over eight O, or two atoms of that metal, drawn at random from the perfect cell, and the difference is added to the initial-state shift. A defect's cell is aligned with the perfect one on the levels of the half of the atoms that lie furthest from the defect. The atoms described are any hydroxyl's O, the nearest metal to any H on metal and, where electrons are trapped, the nearby metal or pair of metals whose spheres gain most s electrons in r²SCAN. Beside an H, those must also match the metals that hold the electrons in our DFT code. If that leaves no O or no metal, the most changed one is added, which is that within 4 Å whose 1s level the defect moves most, up or down. In, Ga and Zn count as bonded to O within 2.65, 2.35 and 2.5 Å, and to H within 2.45, 2.2 and 2.25, and H to O within 1.3. An initial-state shift can have the wrong sign beside a defect: in our first 450 or so defects, r²SCAN's hole added 0.4 to 1.0 eV at a hydroxyl, and took 0.3 to 1.0 eV from a metal with trapped electrons, 0.2 ± 0.1 from a hydride's metal and 0.1 ± 0.2 from an O beside a vacancy. Beside a charged defect that was alone, with no free carriers, the shifts would be roughly 0.2 eV higher for each positive charge and lower for each negative one, which can be 100% of them, and that isn't added. The few drawn atoms leave the zero of the shifts with a hole unsure by about 0.04 eV, or 8% of a shift of 0.5 eV. In five defects' cells, a cutoff of 600 eV or four k-points moved r²SCAN's shifts by at most 0.01 eV, or 2% of their mean size. Between gases, such shifts were within about 5% of those of PySCF with all electrons, though each metal had only two or three gases. No larger cell was tried, and no second code has repeated a film. Against hydroxyls' measured O 1s shifts in eight crystalline hydroxides and oxyhydroxides, r²SCAN's were 14% (0.16 eV) off on average, mostly too small, which passes our bar of 25%. LAK's and HSE06's were 12% off. In amorphous InGaZnO₄, ZnGa₂O₄ and ZnAl₂O₄, seven separations of O 1s from a metal's line, less the same in that metal's own oxide, were 92% (0.23 eV) off in r²SCAN, which misses that bar, though the sources themselves scatter by 0.1 to 0.3 eV. The shifts of metal–metal bonds in GaSe and InSe had the right sign and were 33% too small, but are too few for a test. No shift at a vacancy or a hydride was checked. Sites with no such form, which can be most of them, give no value. Two sites that lead to one form count once, and a quantity is over those that have it in all its methods. The methods share their atoms, so they can agree on a difference that is only the sample's scatter."], "members": [{"member": "In:Ga:Zn = 1:3:2, cooled at 10 K/ps", "note": "Over 32 values, with a standard error of about 0.08. In 1, the form lies over another that a wider search found at its site. In 2, the form leaves a lasting rearrangement of the film.", "r²SCAN": 0.09, "LAK": 0.08, "HSE06": 0.08}, {"member": "In:Ga:Zn = 1:3:6, cooled at 10 K/ps", "note": "Over 33 values, with a standard error of about 0.07. In 4, the form leaves a lasting rearrangement of the film. In 1, the form lies over another that a wider search found at its site. In 3, the form is shallow in r²SCAN, and may ionise in a larger cell.", "r²SCAN": -0.02, "LAK": -0.04, "HSE06": -0.03}], "agreement": {"margin": 0.11, "all methods": {"on_each_member's_sign": {"agree": 0, "disagree": 0, "too_close_to_tell": 2}, "on_each_pair's_order": {"agree": 0, "disagree": 0, "too_close_to_tell": 1}}, "LAK against r²SCAN": {"on_each_member's_sign": {"agree": 0, "disagree": 0, "too_close_to_tell": 2}, "on_each_pair's_order": {"agree": 0, "disagree": 0, "too_close_to_tell": 1}, "mean_difference": -0.015, "mean_absolute_difference_as_percent_of_the_mean_size": null, "mean_absolute_difference_in_changes_between_members_as_percent_of_their_mean_size": null}, "HSE06 against r²SCAN": {"on_each_member's_sign": {"agree": 0, "disagree": 0, "too_close_to_tell": 2}, "on_each_pair's_order": {"agree": 0, "disagree": 0, "too_close_to_tell": 1}, "mean_difference": -0.01, "mean_absolute_difference_as_percent_of_the_mean_size": null, "mean_absolute_difference_in_changes_between_members_as_percent_of_their_mean_size": null}}}, {"quantity": "the mean over a film of the Zn 2p shift of a metal with a share of the trapped electrons at charge 0, with the hole, in eV", "methods_and_checks": ["Plane-wave PAW DFT in VASP 6.6.1, with the potentials In_d, Ga_d_GW, Zn, O and H, at 450 eV, in a periodic amorphous cell of about 72 metal atoms, made self-consistent at the one k-point (¼, ¼, ¼). Each run begins with a rough one in PBEsol, which in a charged cell gives a BRMIX warning, as it starts from neutral atoms. Every run is a single point at a structure that r²SCAN relaxed in our DFT code, in a cell that a learned potential had quenched. A defect's structure is a minimum from a search about one site. It needn't be the lowest there, nor its charge the stable one. The cell has one defect for about 100 O, and a uniform background cancels any charge. Its O are matched to the perfect film's by the least movement, which also names any vacant site, and a distance from the defect is from the nearest of that site and its H. r²SCAN and LAK are meta-GGAs, and HSE06 is a screened hybrid. A shift is a core electron's binding energy, as XPS sees it, less its element's mean in the perfect cell. An initial-state shift has no hole, and is that of the depth of r²SCAN's 1s level, for the metals too. A shift with the hole comes from the cost in total energy of taking an electron from one atom's O 1s, In 3d, Ga 2p or Zn 2p shell and out of the cell, while the valence electrons relax, without spin, and the atoms and the other core electrons are held. That cost less the 1s level's depth is set against its mean over eight O, or two atoms of that metal, drawn at random from the perfect cell, and the difference is added to the initial-state shift. A defect's cell is aligned with the perfect one on the levels of the half of the atoms that lie furthest from the defect. The atoms described are any hydroxyl's O, the nearest metal to any H on metal and, where electrons are trapped, the nearby metal or pair of metals whose spheres gain most s electrons in r²SCAN. Beside an H, those must also match the metals that hold the electrons in our DFT code. If that leaves no O or no metal, the most changed one is added, which is that within 4 Å whose 1s level the defect moves most, up or down. In, Ga and Zn count as bonded to O within 2.65, 2.35 and 2.5 Å, and to H within 2.45, 2.2 and 2.25, and H to O within 1.3. An initial-state shift can have the wrong sign beside a defect: in our first 450 or so defects, r²SCAN's hole added 0.4 to 1.0 eV at a hydroxyl, and took 0.3 to 1.0 eV from a metal with trapped electrons, 0.2 ± 0.1 from a hydride's metal and 0.1 ± 0.2 from an O beside a vacancy. Beside a charged defect that was alone, with no free carriers, the shifts would be roughly 0.2 eV higher for each positive charge and lower for each negative one, which can be 100% of them, and that isn't added. The few drawn atoms leave the zero of the shifts with a hole unsure by about 0.04 eV, or 8% of a shift of 0.5 eV. In five defects' cells, a cutoff of 600 eV or four k-points moved r²SCAN's shifts by at most 0.01 eV, or 2% of their mean size. Between gases, such shifts were within about 5% of those of PySCF with all electrons, though each metal had only two or three gases. No larger cell was tried, and no second code has repeated a film. Against hydroxyls' measured O 1s shifts in eight crystalline hydroxides and oxyhydroxides, r²SCAN's were 14% (0.16 eV) off on average, mostly too small, which passes our bar of 25%. LAK's and HSE06's were 12% off. In amorphous InGaZnO₄, ZnGa₂O₄ and ZnAl₂O₄, seven separations of O 1s from a metal's line, less the same in that metal's own oxide, were 92% (0.23 eV) off in r²SCAN, which misses that bar, though the sources themselves scatter by 0.1 to 0.3 eV. The shifts of metal–metal bonds in GaSe and InSe had the right sign and were 33% too small, but are too few for a test. No shift at a vacancy or a hydride was checked. Sites with no such form, which can be most of them, give no value. Two sites that lead to one form count once, and a quantity is over those that have it in all its methods. The methods share their atoms, so they can agree on a difference that is only the sample's scatter."], "members": [{"member": "In:Ga:Zn = 1:3:2, cooled at 10 K/ps", "note": "Over 7 values, with a standard error of about 0.08. In 2, the form leaves a lasting rearrangement of the film.", "r²SCAN": -0.01, "LAK": -0.08, "HSE06": -0.05}, {"member": "In:Ga:Zn = 1:3:6, cooled at 10 K/ps", "note": "Over 23 values, with a standard error of about 0.05. In 4, the form leaves a lasting rearrangement of the film. In 2, the form is shallow in r²SCAN, and may ionise in a larger cell.", "r²SCAN": 0.05, "LAK": 0.02, "HSE06": -0.01}], "agreement": {"margin": 0.11, "all methods": {"on_each_member's_sign": {"agree": 0, "disagree": 0, "too_close_to_tell": 2}, "on_each_pair's_order": {"agree": 0, "disagree": 0, "too_close_to_tell": 1}}, "LAK against r²SCAN": {"on_each_member's_sign": {"agree": 0, "disagree": 0, "too_close_to_tell": 2}, "on_each_pair's_order": {"agree": 0, "disagree": 0, "too_close_to_tell": 1}, "mean_difference": -0.05, "mean_absolute_difference_as_percent_of_the_mean_size": null, "mean_absolute_difference_in_changes_between_members_as_percent_of_their_mean_size": null}, "HSE06 against r²SCAN": {"on_each_member's_sign": {"agree": 0, "disagree": 0, "too_close_to_tell": 2}, "on_each_pair's_order": {"agree": 0, "disagree": 0, "too_close_to_tell": 1}, "mean_difference": -0.05, "mean_absolute_difference_as_percent_of_the_mean_size": null, "mean_absolute_difference_in_changes_between_members_as_percent_of_their_mean_size": null}}}, {"quantity": "the mean over a film of the Zn 2p shift of the most changed metal within 4 Å at charge +2, with the hole, in eV", "methods_and_checks": ["Plane-wave PAW DFT in VASP 6.6.1, with the potentials In_d, Ga_d_GW, Zn, O and H, at 450 eV, in a periodic amorphous cell of about 72 metal atoms, made self-consistent at the one k-point (¼, ¼, ¼). Each run begins with a rough one in PBEsol, which in a charged cell gives a BRMIX warning, as it starts from neutral atoms. Every run is a single point at a structure that r²SCAN relaxed in our DFT code, in a cell that a learned potential had quenched. A defect's structure is a minimum from a search about one site. It needn't be the lowest there, nor its charge the stable one. The cell has one defect for about 100 O, and a uniform background cancels any charge. Its O are matched to the perfect film's by the least movement, which also names any vacant site, and a distance from the defect is from the nearest of that site and its H. r²SCAN and LAK are meta-GGAs, and HSE06 is a screened hybrid. A shift is a core electron's binding energy, as XPS sees it, less its element's mean in the perfect cell. An initial-state shift has no hole, and is that of the depth of r²SCAN's 1s level, for the metals too. A shift with the hole comes from the cost in total energy of taking an electron from one atom's O 1s, In 3d, Ga 2p or Zn 2p shell and out of the cell, while the valence electrons relax, without spin, and the atoms and the other core electrons are held. That cost less the 1s level's depth is set against its mean over eight O, or two atoms of that metal, drawn at random from the perfect cell, and the difference is added to the initial-state shift. A defect's cell is aligned with the perfect one on the levels of the half of the atoms that lie furthest from the defect. The atoms described are any hydroxyl's O, the nearest metal to any H on metal and, where electrons are trapped, the nearby metal or pair of metals whose spheres gain most s electrons in r²SCAN. Beside an H, those must also match the metals that hold the electrons in our DFT code. If that leaves no O or no metal, the most changed one is added, which is that within 4 Å whose 1s level the defect moves most, up or down. In, Ga and Zn count as bonded to O within 2.65, 2.35 and 2.5 Å, and to H within 2.45, 2.2 and 2.25, and H to O within 1.3. An initial-state shift can have the wrong sign beside a defect: in our first 450 or so defects, r²SCAN's hole added 0.4 to 1.0 eV at a hydroxyl, and took 0.3 to 1.0 eV from a metal with trapped electrons, 0.2 ± 0.1 from a hydride's metal and 0.1 ± 0.2 from an O beside a vacancy. Beside a charged defect that was alone, with no free carriers, the shifts would be roughly 0.2 eV higher for each positive charge and lower for each negative one, which can be 100% of them, and that isn't added. The few drawn atoms leave the zero of the shifts with a hole unsure by about 0.04 eV, or 8% of a shift of 0.5 eV. In five defects' cells, a cutoff of 600 eV or four k-points moved r²SCAN's shifts by at most 0.01 eV, or 2% of their mean size. Between gases, such shifts were within about 5% of those of PySCF with all electrons, though each metal had only two or three gases. No larger cell was tried, and no second code has repeated a film. Against hydroxyls' measured O 1s shifts in eight crystalline hydroxides and oxyhydroxides, r²SCAN's were 14% (0.16 eV) off on average, mostly too small, which passes our bar of 25%. LAK's and HSE06's were 12% off. In amorphous InGaZnO₄, ZnGa₂O₄ and ZnAl₂O₄, seven separations of O 1s from a metal's line, less the same in that metal's own oxide, were 92% (0.23 eV) off in r²SCAN, which misses that bar, though the sources themselves scatter by 0.1 to 0.3 eV. The shifts of metal–metal bonds in GaSe and InSe had the right sign and were 33% too small, but are too few for a test. No shift at a vacancy or a hydride was checked. Sites with no such form, which can be most of them, give no value. Two sites that lead to one form count once, and a quantity is over those that have it in all its methods. The methods share their atoms, so they can agree on a difference that is only the sample's scatter."], "members": [{"member": "In:Ga:Zn = 1:3:2, cooled at 10 K/ps", "note": "Over 13 values, with a standard error of about 0.15. In 5, the form leaves a lasting rearrangement of the film. In 2, the form lies over another that a wider search found at its site.", "r²SCAN": 0.32, "LAK": 0.3, "HSE06": 0.34}, {"member": "In:Ga:Zn = 1:3:6, cooled at 10 K/ps", "note": "Over 24 values, with a standard error of about 0.09. In 12, the form leaves a lasting rearrangement of the film. In 7, the form lies over another that a wider search found at its site. In 1, the form relaxes to another structure in HSE06."}]}, {"quantity": "the mean over a film of the change from the perfect film in the mean initial-state shift of the O within 4 Å of the defect at charge +2, in eV", "methods_and_checks": ["Plane-wave PAW DFT in VASP 6.6.1, with the potentials In_d, Ga_d_GW, Zn, O and H, at 450 eV, in a periodic amorphous cell of about 72 metal atoms, made self-consistent at the one k-point (¼, ¼, ¼). Each run begins with a rough one in PBEsol, which in a charged cell gives a BRMIX warning, as it starts from neutral atoms. Every run is a single point at a structure that r²SCAN relaxed in our DFT code, in a cell that a learned potential had quenched. A defect's structure is a minimum from a search about one site. It needn't be the lowest there, nor its charge the stable one. The cell has one defect for about 100 O, and a uniform background cancels any charge. Its O are matched to the perfect film's by the least movement, which also names any vacant site, and a distance from the defect is from the nearest of that site and its H. r²SCAN and LAK are meta-GGAs, and HSE06 is a screened hybrid. A shift is a core electron's binding energy, as XPS sees it, less its element's mean in the perfect cell. An initial-state shift has no hole, and is that of the depth of r²SCAN's 1s level, for the metals too. A shift with the hole comes from the cost in total energy of taking an electron from one atom's O 1s, In 3d, Ga 2p or Zn 2p shell and out of the cell, while the valence electrons relax, without spin, and the atoms and the other core electrons are held. That cost less the 1s level's depth is set against its mean over eight O, or two atoms of that metal, drawn at random from the perfect cell, and the difference is added to the initial-state shift. A defect's cell is aligned with the perfect one on the levels of the half of the atoms that lie furthest from the defect. The atoms described are any hydroxyl's O, the nearest metal to any H on metal and, where electrons are trapped, the nearby metal or pair of metals whose spheres gain most s electrons in r²SCAN. Beside an H, those must also match the metals that hold the electrons in our DFT code. If that leaves no O or no metal, the most changed one is added, which is that within 4 Å whose 1s level the defect moves most, up or down. In, Ga and Zn count as bonded to O within 2.65, 2.35 and 2.5 Å, and to H within 2.45, 2.2 and 2.25, and H to O within 1.3. An initial-state shift can have the wrong sign beside a defect: in our first 450 or so defects, r²SCAN's hole added 0.4 to 1.0 eV at a hydroxyl, and took 0.3 to 1.0 eV from a metal with trapped electrons, 0.2 ± 0.1 from a hydride's metal and 0.1 ± 0.2 from an O beside a vacancy. Beside a charged defect that was alone, with no free carriers, the shifts would be roughly 0.2 eV higher for each positive charge and lower for each negative one, which can be 100% of them, and that isn't added. The few drawn atoms leave the zero of the shifts with a hole unsure by about 0.04 eV, or 8% of a shift of 0.5 eV. In five defects' cells, a cutoff of 600 eV or four k-points moved r²SCAN's shifts by at most 0.01 eV, or 2% of their mean size. Between gases, such shifts were within about 5% of those of PySCF with all electrons, though each metal had only two or three gases. No larger cell was tried, and no second code has repeated a film. Against hydroxyls' measured O 1s shifts in eight crystalline hydroxides and oxyhydroxides, r²SCAN's were 14% (0.16 eV) off on average, mostly too small, which passes our bar of 25%. LAK's and HSE06's were 12% off. In amorphous InGaZnO₄, ZnGa₂O₄ and ZnAl₂O₄, seven separations of O 1s from a metal's line, less the same in that metal's own oxide, were 92% (0.23 eV) off in r²SCAN, which misses that bar, though the sources themselves scatter by 0.1 to 0.3 eV. The shifts of metal–metal bonds in GaSe and InSe had the right sign and were 33% too small, but are too few for a test. No shift at a vacancy or a hydride was checked. Sites with no such form, which can be most of them, give no value. Two sites that lead to one form count once, and a quantity is over those that have it in all its methods. The methods share their atoms, so they can agree on a difference that is only the sample's scatter."], "members": [{"member": "In:Ga:Zn = 1:3:2, cooled at 10 K/ps", "note": "Over 33 values, with a standard error of about 0.03. In 11, the form leaves a lasting rearrangement of the film. In 5, the form lies over another that a wider search found at its site.", "r²SCAN": 0.18}, {"member": "In:Ga:Zn = 1:3:6, cooled at 10 K/ps", "note": "Over 37 values, with a standard error of about 0.02. In 10, the form lies over another that a wider search found at its site. In 20, the form leaves a lasting rearrangement of the film. In 1, the form relaxes to another structure in HSE06.", "r²SCAN": 0.15}]}, {"quantity": "the mean over a film of the change from the perfect film in the mean initial-state shift of the O within 4 Å of the defect at charge 0, in eV", "methods_and_checks": ["Plane-wave PAW DFT in VASP 6.6.1, with the potentials In_d, Ga_d_GW, Zn, O and H, at 450 eV, in a periodic amorphous cell of about 72 metal atoms, made self-consistent at the one k-point (¼, ¼, ¼). Each run begins with a rough one in PBEsol, which in a charged cell gives a BRMIX warning, as it starts from neutral atoms. Every run is a single point at a structure that r²SCAN relaxed in our DFT code, in a cell that a learned potential had quenched. A defect's structure is a minimum from a search about one site. It needn't be the lowest there, nor its charge the stable one. The cell has one defect for about 100 O, and a uniform background cancels any charge. Its O are matched to the perfect film's by the least movement, which also names any vacant site, and a distance from the defect is from the nearest of that site and its H. r²SCAN and LAK are meta-GGAs, and HSE06 is a screened hybrid. A shift is a core electron's binding energy, as XPS sees it, less its element's mean in the perfect cell. An initial-state shift has no hole, and is that of the depth of r²SCAN's 1s level, for the metals too. A shift with the hole comes from the cost in total energy of taking an electron from one atom's O 1s, In 3d, Ga 2p or Zn 2p shell and out of the cell, while the valence electrons relax, without spin, and the atoms and the other core electrons are held. That cost less the 1s level's depth is set against its mean over eight O, or two atoms of that metal, drawn at random from the perfect cell, and the difference is added to the initial-state shift. A defect's cell is aligned with the perfect one on the levels of the half of the atoms that lie furthest from the defect. The atoms described are any hydroxyl's O, the nearest metal to any H on metal and, where electrons are trapped, the nearby metal or pair of metals whose spheres gain most s electrons in r²SCAN. Beside an H, those must also match the metals that hold the electrons in our DFT code. If that leaves no O or no metal, the most changed one is added, which is that within 4 Å whose 1s level the defect moves most, up or down. In, Ga and Zn count as bonded to O within 2.65, 2.35 and 2.5 Å, and to H within 2.45, 2.2 and 2.25, and H to O within 1.3. An initial-state shift can have the wrong sign beside a defect: in our first 450 or so defects, r²SCAN's hole added 0.4 to 1.0 eV at a hydroxyl, and took 0.3 to 1.0 eV from a metal with trapped electrons, 0.2 ± 0.1 from a hydride's metal and 0.1 ± 0.2 from an O beside a vacancy. Beside a charged defect that was alone, with no free carriers, the shifts would be roughly 0.2 eV higher for each positive charge and lower for each negative one, which can be 100% of them, and that isn't added. The few drawn atoms leave the zero of the shifts with a hole unsure by about 0.04 eV, or 8% of a shift of 0.5 eV. In five defects' cells, a cutoff of 600 eV or four k-points moved r²SCAN's shifts by at most 0.01 eV, or 2% of their mean size. Between gases, such shifts were within about 5% of those of PySCF with all electrons, though each metal had only two or three gases. No larger cell was tried, and no second code has repeated a film. Against hydroxyls' measured O 1s shifts in eight crystalline hydroxides and oxyhydroxides, r²SCAN's were 14% (0.16 eV) off on average, mostly too small, which passes our bar of 25%. LAK's and HSE06's were 12% off. In amorphous InGaZnO₄, ZnGa₂O₄ and ZnAl₂O₄, seven separations of O 1s from a metal's line, less the same in that metal's own oxide, were 92% (0.23 eV) off in r²SCAN, which misses that bar, though the sources themselves scatter by 0.1 to 0.3 eV. The shifts of metal–metal bonds in GaSe and InSe had the right sign and were 33% too small, but are too few for a test. No shift at a vacancy or a hydride was checked. Sites with no such form, which can be most of them, give no value. Two sites that lead to one form count once, and a quantity is over those that have it in all its methods. The methods share their atoms, so they can agree on a difference that is only the sample's scatter."], "members": [{"member": "In:Ga:Zn = 1:3:2, cooled at 10 K/ps", "note": "Over 32 values, with a standard error of about 0.02. In 1, the form lies over another that a wider search found at its site. In 2, the form leaves a lasting rearrangement of the film.", "r²SCAN": 0.01}, {"member": "In:Ga:Zn = 1:3:6, cooled at 10 K/ps", "note": "Over 33 values, with a standard error of about 0.01. In 4, the form leaves a lasting rearrangement of the film. In 1, the form lies over another that a wider search found at its site. In 3, the form is shallow in r²SCAN, and may ionise in a larger cell.", "r²SCAN": 0.0}]}, {"quantity": "the mean over a film of the change from the perfect film in the number of the cell's O with an initial-state shift of over +0.8 eV at charge +2", "methods_and_checks": ["Plane-wave PAW DFT in VASP 6.6.1, with the potentials In_d, Ga_d_GW, Zn, O and H, at 450 eV, in a periodic amorphous cell of about 72 metal atoms, made self-consistent at the one k-point (¼, ¼, ¼). Each run begins with a rough one in PBEsol, which in a charged cell gives a BRMIX warning, as it starts from neutral atoms. Every run is a single point at a structure that r²SCAN relaxed in our DFT code, in a cell that a learned potential had quenched. A defect's structure is a minimum from a search about one site. It needn't be the lowest there, nor its charge the stable one. The cell has one defect for about 100 O, and a uniform background cancels any charge. Its O are matched to the perfect film's by the least movement, which also names any vacant site, and a distance from the defect is from the nearest of that site and its H. r²SCAN and LAK are meta-GGAs, and HSE06 is a screened hybrid. A shift is a core electron's binding energy, as XPS sees it, less its element's mean in the perfect cell. An initial-state shift has no hole, and is that of the depth of r²SCAN's 1s level, for the metals too. A shift with the hole comes from the cost in total energy of taking an electron from one atom's O 1s, In 3d, Ga 2p or Zn 2p shell and out of the cell, while the valence electrons relax, without spin, and the atoms and the other core electrons are held. That cost less the 1s level's depth is set against its mean over eight O, or two atoms of that metal, drawn at random from the perfect cell, and the difference is added to the initial-state shift. A defect's cell is aligned with the perfect one on the levels of the half of the atoms that lie furthest from the defect. The atoms described are any hydroxyl's O, the nearest metal to any H on metal and, where electrons are trapped, the nearby metal or pair of metals whose spheres gain most s electrons in r²SCAN. Beside an H, those must also match the metals that hold the electrons in our DFT code. If that leaves no O or no metal, the most changed one is added, which is that within 4 Å whose 1s level the defect moves most, up or down. In, Ga and Zn count as bonded to O within 2.65, 2.35 and 2.5 Å, and to H within 2.45, 2.2 and 2.25, and H to O within 1.3. An initial-state shift can have the wrong sign beside a defect: in our first 450 or so defects, r²SCAN's hole added 0.4 to 1.0 eV at a hydroxyl, and took 0.3 to 1.0 eV from a metal with trapped electrons, 0.2 ± 0.1 from a hydride's metal and 0.1 ± 0.2 from an O beside a vacancy. Beside a charged defect that was alone, with no free carriers, the shifts would be roughly 0.2 eV higher for each positive charge and lower for each negative one, which can be 100% of them, and that isn't added. The few drawn atoms leave the zero of the shifts with a hole unsure by about 0.04 eV, or 8% of a shift of 0.5 eV. In five defects' cells, a cutoff of 600 eV or four k-points moved r²SCAN's shifts by at most 0.01 eV, or 2% of their mean size. Between gases, such shifts were within about 5% of those of PySCF with all electrons, though each metal had only two or three gases. No larger cell was tried, and no second code has repeated a film. Against hydroxyls' measured O 1s shifts in eight crystalline hydroxides and oxyhydroxides, r²SCAN's were 14% (0.16 eV) off on average, mostly too small, which passes our bar of 25%. LAK's and HSE06's were 12% off. In amorphous InGaZnO₄, ZnGa₂O₄ and ZnAl₂O₄, seven separations of O 1s from a metal's line, less the same in that metal's own oxide, were 92% (0.23 eV) off in r²SCAN, which misses that bar, though the sources themselves scatter by 0.1 to 0.3 eV. The shifts of metal–metal bonds in GaSe and InSe had the right sign and were 33% too small, but are too few for a test. No shift at a vacancy or a hydride was checked. Sites with no such form, which can be most of them, give no value. Two sites that lead to one form count once, and a quantity is over those that have it in all its methods. The methods share their atoms, so they can agree on a difference that is only the sample's scatter."], "members": [{"member": "In:Ga:Zn = 1:3:2, cooled at 10 K/ps", "note": "Over 33 values, with a standard error of about 0.24. In 11, the form leaves a lasting rearrangement of the film. In 5, the form lies over another that a wider search found at its site.", "r²SCAN": 1.36}, {"member": "In:Ga:Zn = 1:3:6, cooled at 10 K/ps", "note": "Over 37 values, with a standard error of about 0.33. In 10, the form lies over another that a wider search found at its site. In 20, the form leaves a lasting rearrangement of the film. In 1, the form relaxes to another structure in HSE06.", "r²SCAN": 1.46}]}, {"quantity": "the mean over a film of the change from the perfect film in the number of the cell's O with an initial-state shift of over +0.8 eV at charge 0", "methods_and_checks": ["Plane-wave PAW DFT in VASP 6.6.1, with the potentials In_d, Ga_d_GW, Zn, O and H, at 450 eV, in a periodic amorphous cell of about 72 metal atoms, made self-consistent at the one k-point (¼, ¼, ¼). Each run begins with a rough one in PBEsol, which in a charged cell gives a BRMIX warning, as it starts from neutral atoms. Every run is a single point at a structure that r²SCAN relaxed in our DFT code, in a cell that a learned potential had quenched. A defect's structure is a minimum from a search about one site. It needn't be the lowest there, nor its charge the stable one. The cell has one defect for about 100 O, and a uniform background cancels any charge. Its O are matched to the perfect film's by the least movement, which also names any vacant site, and a distance from the defect is from the nearest of that site and its H. r²SCAN and LAK are meta-GGAs, and HSE06 is a screened hybrid. A shift is a core electron's binding energy, as XPS sees it, less its element's mean in the perfect cell. An initial-state shift has no hole, and is that of the depth of r²SCAN's 1s level, for the metals too. A shift with the hole comes from the cost in total energy of taking an electron from one atom's O 1s, In 3d, Ga 2p or Zn 2p shell and out of the cell, while the valence electrons relax, without spin, and the atoms and the other core electrons are held. That cost less the 1s level's depth is set against its mean over eight O, or two atoms of that metal, drawn at random from the perfect cell, and the difference is added to the initial-state shift. A defect's cell is aligned with the perfect one on the levels of the half of the atoms that lie furthest from the defect. The atoms described are any hydroxyl's O, the nearest metal to any H on metal and, where electrons are trapped, the nearby metal or pair of metals whose spheres gain most s electrons in r²SCAN. Beside an H, those must also match the metals that hold the electrons in our DFT code. If that leaves no O or no metal, the most changed one is added, which is that within 4 Å whose 1s level the defect moves most, up or down. In, Ga and Zn count as bonded to O within 2.65, 2.35 and 2.5 Å, and to H within 2.45, 2.2 and 2.25, and H to O within 1.3. An initial-state shift can have the wrong sign beside a defect: in our first 450 or so defects, r²SCAN's hole added 0.4 to 1.0 eV at a hydroxyl, and took 0.3 to 1.0 eV from a metal with trapped electrons, 0.2 ± 0.1 from a hydride's metal and 0.1 ± 0.2 from an O beside a vacancy. Beside a charged defect that was alone, with no free carriers, the shifts would be roughly 0.2 eV higher for each positive charge and lower for each negative one, which can be 100% of them, and that isn't added. The few drawn atoms leave the zero of the shifts with a hole unsure by about 0.04 eV, or 8% of a shift of 0.5 eV. In five defects' cells, a cutoff of 600 eV or four k-points moved r²SCAN's shifts by at most 0.01 eV, or 2% of their mean size. Between gases, such shifts were within about 5% of those of PySCF with all electrons, though each metal had only two or three gases. No larger cell was tried, and no second code has repeated a film. Against hydroxyls' measured O 1s shifts in eight crystalline hydroxides and oxyhydroxides, r²SCAN's were 14% (0.16 eV) off on average, mostly too small, which passes our bar of 25%. LAK's and HSE06's were 12% off. In amorphous InGaZnO₄, ZnGa₂O₄ and ZnAl₂O₄, seven separations of O 1s from a metal's line, less the same in that metal's own oxide, were 92% (0.23 eV) off in r²SCAN, which misses that bar, though the sources themselves scatter by 0.1 to 0.3 eV. The shifts of metal–metal bonds in GaSe and InSe had the right sign and were 33% too small, but are too few for a test. No shift at a vacancy or a hydride was checked. Sites with no such form, which can be most of them, give no value. Two sites that lead to one form count once, and a quantity is over those that have it in all its methods. The methods share their atoms, so they can agree on a difference that is only the sample's scatter."], "members": [{"member": "In:Ga:Zn = 1:3:2, cooled at 10 K/ps", "note": "Over 32 values, with a standard error of about 0.19. In 1, the form lies over another that a wider search found at its site. In 2, the form leaves a lasting rearrangement of the film.", "r²SCAN": 0.41}, {"member": "In:Ga:Zn = 1:3:6, cooled at 10 K/ps", "note": "Over 33 values, with a standard error of about 0.17. In 4, the form leaves a lasting rearrangement of the film. In 1, the form lies over another that a wider search found at its site. In 3, the form is shallow in r²SCAN, and may ionise in a larger cell.", "r²SCAN": 0.21}]}]}